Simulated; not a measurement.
{"material": "amorphous TiO₂", "defect": "interstitial H", "method": "These results are calculated by density functional theory, in the hybrid HSE06 unless a key names another functional. The film is modelled by 6 periodic cells, with no surface, which were chosen from 8 for a low energy and a wide gap. First the learned potential PET-MAD-S 1.6 quenched them from the melt at about 50 K/ps, with springs to keep hot anions from pairing. r²SCAN then aged each by keeping whichever of over 100 local disturbances lowered it, and r²SCAN+rVV10 relaxed it to zero stress. Plain r²SCAN then relaxed its atoms once more. Each site is a random hollow of a cell. The film only relaxes about the defect, and isn't melted or annealed with it, so an impurity that was there during growth may be bonded otherwise. The search can move the defect by a bond or more, and to another place at each charge. Our plane-wave PAW DFT code relaxed each charge at fixed volume and spin, first in r²SCAN (500 eV) from distorted starts and from the neighbouring charges' structures, and then in HSE06 (450 eV) from the best of those, at Γ. Spin–orbit coupling and zero-point motion are left out. Charged cells have Kumagai and Oba's correction, and vertical levels that of Gake et al., both in our own code, with the film's dielectric constants from perturbation theory in r²SCAN, at Γ in one to three of its cells. A carrier that is trapped away from the defect gets a point charge of its own, even in a neutral cell. Where such a neutral has one pair and no spin, the defect's point charge is shifted by the dipole of the ions' moves. With a distant carrier the correction is rough, and can be off by more than the error stated below.", "known_error": "In our tests, mostly on vacancies, H and main-group guests in oxides and nitrides, a site's thermodynamic level in HSE06 moved by 0.05 eV in VASP at the same structures (root mean square), by 0.2 in a cell four times as large, and by 0.2 with 60% more starts, which moved a mean of six sites by 0.1. Most hardly moved, and a few by 1 eV or more. Those starts moved HSE06's vertical levels by 0.4 eV, and formation energies in both HSE06 and r²SCAN by 0.2, apart from two sites in Si₃N₄. Where we compared them, HSE06's gaps of such cells lay from about 1.5 eV under measured ones (SiO₂ and AlN) to about 1 over (Nb₂O₅), so whether a level near an edge is in a real film's gap isn't settled.", "check_against_measurements": "In HSE06, eleven vertical levels in amorphous oxides were 0.9 eV from measured absorption, photoemission and detrapping energies (root mean square), which misses our bar of 0.6, though an absorption also has the attraction that these leave out. The error in a change was 1.2 eV, against 2.1 for predicting none. HSE06's thermodynamic levels in two silicate glasses failed against redox potentials in melts: under 80% of pairs were in order, and changes were worse than predicting none. A melt compensates each charge and these cells don't, and the errors follow the defect's charge, by about 1 eV for each unit.", "definitions": "A level is the Fermi level at which two relaxed charges are equal in energy, whatever barrier lies between them. A vertical level keeps the atoms of its first charge, and has no attraction between electron and hole. Each method's edges are its own highest filled and lowest empty levels of the same cell with nothing added. They can be tail states, and they and the film's own traps can lie on the miscoordinated atoms that a fast quench leaves. U is the level at which a charge gains an electron less that at which it loses one. It is given only at sites where every carrier is on or beside the defect, so its mean needn't be the difference of the mean levels. A carrier counts as spread if under about half of it lies in a sphere of 15 atoms' volume. So small a cell can't hold a shallow, hydrogen-like state. A state with no unpaired electron is spin-restricted. Each method has its own state of each charge, which is the lowest that it found before any correction, except that one with a spread carrier has to be 0.7 eV lower to count, and one with a carrier trapped elsewhere 0.5 eV. Charges that weren't tried can be lower, as the film itself can trap further carriers. A bond is any contact within 0.45 Å of the covalent radii's sum that no third atom bridges at over 80°. But two cations, or two anions, that have two N or O neighbours in common count as bonded only if they share a filled orbital near the gap. Formation energies have the Fermi level at the method's own valence edge, and exchange atoms with H₂ molecules. They leave out what the glass itself gained, where undoing the defect shows a gain. An atom's spin or share is that in its Voronoi cell. Where a state lists contacts between the film's cations, two that have an N or O neighbour in common appear only if they share a filled orbital near the gap. A real bond can be missing from that list.", "charges_tried": ["+1", "0", "−1"], "site": "6 of 12", "place_angstrom": [9.88, 0.85, 6.54], "the_host_cells_atoms_by_number_of_bonds_in_r2scan": {"O": {"2": 15, "3": 45, "4": 12}, "Ti": {"5": 8, "6": 23, "7": 5}}, "structure_before_relaxing_made_from_the_r2scan_host": {"lattice_angstrom": [[10.582, -0.169, -0.152], [-0.168, 10.951, 0.12], [-0.153, 0.122, 10.548]], "positions_angstrom": {"O1": [-0.01, 3.15, 8.22], "O2": [9.37, 5.27, 8.88], "O3": [4.66, -0.02, 1.69], "O4": [3.52, 3.83, 6.7], "O5": [1.16, 2.45, 2.52], "O6": [7.96, 3.39, 7.78], "O7": [9.93, 7.89, 6.51], "O8": [0.43, 7.26, 8.75], "O9": [1.83, 9.92, 9.15], "O10": [1.32, 9.81, 6.56], "O11": [4.61, 10.17, 10.16], "O12": [5.74, 5.97, 4.16], "O13": [5.62, 3.78, 8.56], "O14": [8.03, 3.57, 0.27], "O15": [0.67, 0.61, 4.63], "O16": [9.16, 1.46, 3.09], "O17": [7.42, 1.65, 5.21], "O18": [1.47, 5.74, 0.22], "O19": [4.72, 2.76, 0.78], "O20": [10.18, -0.33, 0.87], "O21": [1.76, 2.77, 5.14], "O22": [5.36, 8.09, 8.54], "O23": [0.26, 4.29, 3.61], "O24": [9.64, 9.71, 8.53], "O25": [5.68, 10.99, 4.35], "O26": [4.63, 3.5, 3.89], "O27": [6.1, 4.71, 1.46], "O28": [6.47, 1.17, 0.17], "O29": [2.71, 4.11, 1.88], "O30": [10.23, 8.82, 3.35], "O31": [8.55, 1.42, 9.38], "O32": [7.33, 10.29, 2.22], "O33": [3.77, 10.02, 7.43], "O34": [6.11, 7.77, 0.71], "O35": [7.59, 6.44, 2.45], "O36": [2.42, 8.8, 2.45], "O37": [0.41, 1.0, 9.59], "O38": [1.6, 11.02, 2.26], "O39": [7.51, 7.66, 5.13], "O40": [1.88, 4.78, 8.23], "O41": [8.64, 7.13, 0.03], "O42": [3.81, 5.35, 9.89], "O43": [2.73, 7.62, 7.74], "O44": [9.64, 6.5, 4.27], "O45": [8.19, 5.31, 6.35], "O46": [0.36, 5.3, 6.32], "O47": [4.0, 1.53, 8.75], "O48": [7.36, 9.68, 10.12], "O49": [9.75, 5.23, 1.09], "O50": [1.84, 1.57, 7.21], "O51": [6.51, 9.68, 6.74], "O52": [2.88, 5.04, 4.55], "O53": [3.11, 10.13, 4.9], "O54": [6.7, 5.86, 9.69], "O55": [5.56, 5.92, 6.8], "O56": [6.58, 1.99, 2.82], "O57": [8.51, 10.13, 4.84], "O58": [3.34, 1.38, 3.77], "O59": [4.65, 8.32, 5.73], "O60": [1.79, 7.45, 5.09], "O61": [7.66, 7.31, 7.89], "O62": [5.93, 3.48, 5.94], "O63": [0.57, 8.12, 0.8], "O64": [5.29, 8.68, 2.81], "O65": [2.96, 7.82, 10.3], "O66": [0.15, 3.09, 0.41], "O67": [2.66, 1.29, 0.13], "O68": [7.97, 4.11, 4.16], "O69": [9.87, 2.75, 5.64], "O70": [4.68, 1.25, 6.09], "O71": [1.31, 6.26, 2.64], "O72": [4.0, 6.35, 1.9], "Ti73": [6.78, 5.05, 8.0], "Ti74": [7.83, 5.43, 0.76], "Ti75": [2.17, 0.76, 5.47], "Ti76": [6.95, 7.91, 9.56], "Ti77": [10.16, 6.58, 10.28], "Ti78": [2.37, 7.3, 1.41], "Ti79": [5.65, 1.98, 4.56], "Ti80": [6.58, 2.72, 1.18], "Ti81": [0.74, 4.36, 1.75], "Ti82": [4.63, 4.91, 5.28], "Ti83": [11.09, 9.3, 1.92], "Ti84": [7.84, 5.87, 4.22], "Ti85": [0.95, 1.36, 0.87], "Ti86": [4.27, 4.63, 0.94], "Ti87": [-0.04, 2.32, 4.13], "Ti88": [3.79, 9.01, 8.99], "Ti89": [0.86, 6.01, 4.39], "Ti90": [5.02, 10.27, 5.98], "Ti91": [7.78, 0.33, 3.63], "Ti92": [4.69, 2.73, 7.41], "Ti93": [8.13, 3.26, 5.85], "Ti94": [9.2, 3.14, 9.23], "Ti95": [3.24, 10.59, 3.04], "Ti96": [9.7, 6.07, 7.18], "Ti97": [6.29, 7.83, 6.63], "Ti98": [2.78, 3.29, 3.62], "Ti99": [9.21, 8.47, 4.88], "Ti100": [4.68, 1.02, -0.04], "Ti101": [2.35, 6.23, 9.11], "Ti102": [1.21, 3.59, 6.98], "Ti103": [0.48, 9.05, 8.02], "Ti104": [9.09, -0.21, 9.76], "Ti105": [2.06, 0.79, 8.9], "Ti106": [2.75, 8.54, 6.1], "Ti107": [5.65, 6.99, 2.47], "Ti108": [5.99, 9.63, 1.24], "H109": [9.88, 0.85, 6.54]}}, "gap_in_hse06_ev": 4.19, "gap_in_r2scan_ev": 2.93, "levels": [{"charges": "+1/0", "above_valence_edge_in_hse06_ev": 3.58, "below_conduction_edge_in_hse06_ev": 0.61, "above_valence_edge_in_r2scan_ev": 2.99, "notes_on_hse06": ["Here the spin changes on the atoms beside the H, and hardly on the H itself."]}, {"charges": "0/−1", "above_valence_edge_in_hse06_ev": 3.65, "below_conduction_edge_in_hse06_ev": 0.54, "above_valence_edge_in_r2scan_ev": 3.36, "notes_on_hse06": ["Here a carrier lies mainly on the film's atoms beyond the defect's first neighbours at charge −1, in a trap that the film has anyway or that the defect made."]}], "vertical_levels": [{"from_charge": "0", "to_charge": "+1", "above_valence_edge_in_hse06_ev": 2.42, "below_conduction_edge_in_hse06_ev": 1.76}], "states_in_hse06": [{"charge": "+1", "unpaired_electrons": 0, "carriers": "on or beside the defect", "lowest_of_the_charges_tried_at_fermi_levels": "below 3.58 eV", "formation_energy_in_hse06_ev": -3.75, "formation_energy_in_r2scan_ev": -2.88, "correction_included_in_hse06_ev": 0.06, "bonds_of_the_added_H": "O at 0.99 Å", "unpaired_electrons_tried_in_either_method": [0], "starts": {"HSE06": 1, "r²SCAN": 24}, "largest_force_ev_per_angstrom": 0.034, "relaxed_positions_of_atoms_that_moved_over_0.15_angstrom": {"Ti89": [1.01, 5.96, 4.39], "Ti91": [7.75, 0.4, 3.49], "Ti99": [9.26, 8.31, 4.87], "H109": [7.95, -0.86, 5.57]}}, {"charge": "0", "unpaired_electrons": 1, "carriers": "on or beside the defect", "lowest_of_the_charges_tried_at_fermi_levels": "above 3.58 eV and below 3.65 eV", "formation_energy_in_hse06_ev": -0.17, "formation_energy_in_r2scan_ev": 0.11, "bonds_of_the_added_H": "O at 0.99 Å", "atoms_with_most_spin": [{"atom": "Ti99", "spin": 0.83, "from_the_added_atom_angstrom": 2.5, "bonds": "O at 1.90, O at 1.97, O at 1.97, O at 2.05, O at 2.09 Å"}], "other_minima": [{"uncorrected_energy_over_this_in_hse06_ev": -0.19, "unpaired_electrons": 1, "carriers": "some trapped elsewhere in the film"}], "unpaired_electrons_tried_in_either_method": [1], "starts": {"HSE06": 2, "r²SCAN": 25}, "largest_force_ev_per_angstrom": 0.025, "relaxed_positions_of_atoms_that_moved_over_0.15_angstrom": {"O2": [9.46, 5.19, 9.06], "O4": [3.15, 3.71, 7.16], "O7": [10.12, 7.61, 6.58], "O8": [0.38, 7.36, 8.94], "O24": [9.63, 9.81, 8.38], "O30": [10.14, 9.0, 3.36], "O40": [1.34, 5.2, 8.12], "O42": [3.64, 5.25, 9.8], "O45": [8.5, 5.31, 6.56], "O46": [0.47, 5.1, 6.03], "O52": [3.03, 4.95, 4.64], "O55": [5.71, 5.93, 6.75], "O57": [8.39, 10.25, 4.99], "O61": [7.68, 7.57, 7.91], "O62": [5.72, 3.51, 6.01], "O68": [7.89, 4.26, 4.34], "Ti82": [4.78, 4.97, 5.13], "Ti84": [7.91, 6.01, 4.2], "Ti91": [7.75, 0.45, 3.54], "Ti92": [4.55, 2.72, 7.48], "Ti93": [8.26, 3.32, 5.92], "Ti96": [10.1, 5.87, 7.33], "H109": [7.93, -0.74, 5.64]}}, {"charge": "−1", "unpaired_electrons": 2, "carriers": "some trapped elsewhere in the film", "lowest_of_the_charges_tried_at_fermi_levels": "above 3.65 eV", "formation_energy_in_hse06_ev": 3.47, "formation_energy_in_r2scan_ev": 3.46, "correction_included_in_hse06_ev": 0.0, "bonds_of_the_added_H": "O at 0.99 Å", "atoms_with_most_spin": [{"atom": "Ti95", "spin": 0.86, "from_the_added_atom_angstrom": 5.2, "bonds": "O at 1.85, O at 1.96, O at 1.99, O at 2.09, O at 2.12, O at 2.71 Å"}, {"atom": "Ti99", "spin": 0.84, "from_the_added_atom_angstrom": 2.5, "bonds": "O at 1.88, O at 1.97, O at 1.99, O at 2.05, O at 2.10 Å"}], "other_minima": [{"uncorrected_energy_over_this_in_hse06_ev": 0.74, "unpaired_electrons": 0}, {"uncorrected_energy_over_this_in_hse06_ev": 0.78, "unpaired_electrons": 0, "carriers": "on or beside the defect"}], "unpaired_electrons_tried_in_either_method": [0, 2], "starts": {"HSE06": 3, "r²SCAN": 24}, "largest_force_ev_per_angstrom": 0.038, "relaxed_positions_of_atoms_that_moved_over_0.15_angstrom": {"O2": [9.37, 5.2, 9.02], "O4": [3.16, 3.73, 7.19], "O7": [10.09, 7.6, 6.6], "O8": [0.37, 7.34, 8.95], "O12": [5.74, 6.09, 4.06], "O17": [7.32, 1.77, 5.19], "O26": [4.73, 3.56, 3.72], "O30": [10.17, 9.02, 3.4], "O40": [1.32, 5.21, 8.12], "O42": [3.63, 5.24, 9.81], "O45": [8.48, 5.3, 6.52], "O46": [0.46, 5.07, 6.03], "O52": [3.02, 4.95, 4.65], "O55": [5.74, 5.91, 6.7], "O57": [8.36, 10.26, 5.0], "O58": [3.45, 1.48, 3.88], "O62": [5.67, 3.49, 5.92], "O63": [0.53, 8.07, 0.95], "O68": [7.86, 4.26, 4.3], "Ti73": [6.95, 5.11, 7.99], "Ti82": [4.78, 4.98, 5.1], "Ti84": [7.89, 6.02, 4.21], "Ti91": [7.72, 0.47, 3.55], "Ti96": [10.1, 5.85, 7.33], "H109": [7.91, -0.74, 5.64]}}]}